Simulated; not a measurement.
{"material": "Pm-3n Nb₃Te(110) on P-6m2 WC(10-10)", "family": "joints between two conductors", "design": {"substrate": "WC", "film": "Nb3Te", "fit": 1}, "method": "One abrupt interface between two stoichiometric slabs in vacuum, at 0 K, with the film strained to the substrate. Indices are on the axes of each space group's standard setting. Each crystal was relaxed beforehand in r²SCAN+rVV10 in VASP. The learned potential PET-MAD ranked its faces and endings, and with D3 chose the arrangement, and but for magnetic metals and some other magnets set the film's thinning and inner displacements and each slab's far face, which DFT holds as they are. r²SCAN+rVV10 in our DFT code (PAW, 480 eV, dipole correction) relaxed up to 6 Å on each side of the interface, and the same atoms of each slab alone, for up to three pairs of endings. The values are those of the pair with the highest work of separation less the cost of its two cuts, which is the potential's less what the bare slabs gain in DFT.", "check_against_measurements": {"summary": "The works were compared with published values for 30 pairs. The 6 pairs of solid elements, whose values rest on estimated surface energies, were 0.27 J/m² off (root mean square), but the 24 of a metal on a carbide, nitride or boride, mostly measured as liquid drops and then raised by 28% (the median by which the solid metals' calculated surface energies exceed their liquids' measured surface tensions), were 1.3 J/m² too high on average, and their differences hardly beat predicting none (1.15 against 1.26 J/m²). The work functions of 41 faces, nearly all of elements, were 0.31 eV off, and 0.11 eV too low on average. Works between other compounds, and the distance, are unchecked. About a fifth of the library was added after this comparison: most of its magnets, ordered alloys and semimetals, every crystal of over 24 atoms, and those with Pr, Nd or a noble gas.", "properties": {"work of separation": {"bar": "missed, with an error in a change of 1.18 J/m², against a bar of 0.45 and 1.44 for predicting no change", "least_change_taken_as_resolved": "1.45 J/m²"}, "contact potential": {"bar": "missed, with an error in a change of 0.41 eV, against a bar of 0.30 and 0.82 for predicting no change", "least_change_taken_as_resolved": "0.45 eV"}}}, "warnings": ["Nothing tests how far the two crystals would react in time, or whether this interface could be grown. Other faces, endings or oxygen contents can give very different values."], "caution": "Some of these results are doubtful; see the notes after them.", "substrate": {"formula": "WC", "space_group": "P-6m2", "lattice_lengths_A": [2.905, 2.905, 2.833], "face": "(10-10)", "cells_in_the_ending": 1, "outer_planes_before_relaxing": "C, W at 0.8 Å, C at 2.5 Å", "on_the_relaxed_bare_face": "each element's outermost atom lies at a depth of 0.0 Å for C and 0.6 Å for W", "bare_work_function_eV": 5.47}, "film": {"formula": "Nb3Te", "space_group": "Pm-3n", "lattice_lengths_A": [5.254, 5.254, 5.254], "face": "(110)", "cells_in_the_ending": 1, "outer_planes_before_relaxing": "Nb₂, Nb₂ at 0.9 Å, Nb₂ at 1.9 Å, Te₂ at 2.8 Å", "on_the_relaxed_bare_face": "each element's outermost atom lies at a depth of 0.0 Å for Nb and 2.7 Å for Te", "note": "The lattice lengths are the unstrained crystal's, and the bare levels the strained film's.", "bare_work_function_eV": 3.68}, "fit": "2 cells of Nb₃Te(110) on 9 of WC(10-10), with [1-1-1] along [1-210], in 74.1 Å² and 154 atoms; the film is strained by −0.9% and −4.2% in the plane and +2.2% along its normal", "values": {"work_of_separation_J_per_m2": 5.09, "shortest_distance_across_A": 2.01, "contact_potential_eV": -1.79}, "standard_errors": {}, "definitions": {"work_of_separation_J_per_m2": "The energy to part the interface into two relaxed slabs, with the film still strained.", "shortest_distance_across_A": "The shortest distance between an atom of the substrate and one of the film.", "contact_potential_eV": "The film's work function less the substrate's, on the bare faces that join."}, "search": ["the learned potential PET-MAD, with D3's dispersion, relaxed 30 placings of 3 pairs of endings, and has a work of separation of 5.18 J/m² for this one", "WC ends, before relaxing and in one cell of its face, in C, W at 0.8 Å, C at 2.5 Å", "Nb₃Te ends, before relaxing and in one cell of its face, in Nb₂, Nb₂ at 0.9 Å, Nb₂ at 1.9 Å, Te₂ at 2.8 Å"], "other_endings": [], "bonding": "shortest distance across 2.01 Å (Nb–C, the film's atom first); contacts within 1.17 times their covalent radii and 0.7 Å of both atoms' shortest: Nb–C 17.6 per nm² at 2.01–2.40 Å", "structure": {"cell_A": [[0.0, 8.715, 0.0], [-8.499, -2.905, 0.0], [0.0, 0.0, 40.32]], "symbols": "W C W C W C W C W C W C W C W C W C W C W C W C W C W C W C W C W C W C W C W C W C W C W C W C W C W C W C W C W C W C W C W C W C W C W C W C W C W C W C W C W C W C W C W C W C Te Te Nb Nb Nb Nb Nb Nb Te Te Nb Nb Nb Nb Nb Nb Te Te Nb Nb Nb Nb Nb Nb Te Te Nb Nb Nb Nb Nb Nb Te Te Nb Nb Nb Nb Nb Nb Te Te Nb Nb Nb Nb Nb Nb Te Te Nb Nb Nb Nb Nb Nb Te Te Nb Nb Nb Nb Nb Nb", "substrate_atoms": 90, "positions_from_the_learned_potential_A": [[-5.67, -0.0, 6.74], [-4.25, 1.45, 7.47], [-5.67, 1.45, 9.17], [-4.25, -0.0, 10.03], [-5.67, 0.0, 11.7], [-4.25, 1.45, 12.54], [-5.66, 1.45, 14.22], [-4.24, -0.0, 15.07], [-5.66, -0.02, 16.73], [-4.32, 1.46, 17.63], [-5.67, 2.9, 6.74], [-4.25, 4.36, 7.47], [-5.67, 4.36, 9.17], [-4.25, 2.9, 10.03], [-5.67, 2.9, 11.7], [-4.25, 4.36, 12.54], [-5.66, 4.36, 14.22], [-4.24, 2.9, 15.06], [-5.67, 2.92, 16.72], [-4.26, 4.34, 17.44], [-5.67, 5.81, 6.74], [-4.25, -1.45, 7.47], [-5.67, -1.45, 9.17], [-4.25, 5.81, 10.03], [-5.67, 5.81, 11.7], [-4.25, -1.45, 12.54], [-5.66, -1.46, 14.23], [-4.25, 5.82, 15.06], [-5.66, 5.81, 16.76], [-4.2, 7.25, 17.66], [-2.84, -0.0, 6.74], [-1.42, 1.45, 7.47], [-2.83, 1.45, 9.17], [-1.42, -0.0, 10.03], [-2.83, 0.0, 11.7], [-1.42, 1.45, 12.54], [-2.83, 1.45, 14.23], [-1.42, 0.01, 15.07], [-2.83, 0.0, 16.77], [-1.42, 1.45, 17.67], [-2.84, 2.9, 6.74], [-1.42, 4.36, 7.47], [-2.83, 4.36, 9.17], [-1.42, 2.9, 10.03], [-2.83, 2.9, 11.7], [-1.42, 4.36, 12.54], [-2.83, 4.36, 14.23], [-1.42, 2.9, 15.08], [-2.83, 2.91, 16.78], [-1.4, 4.35, 17.5], [-2.84, 5.81, 6.74], [-1.42, 7.26, 7.47], [-2.83, 7.26, 9.17], [-1.42, 5.81, 10.03], [-2.83, 5.81, 11.7], [-1.42, 7.26, 12.54], [-2.83, 7.26, 14.23], [-1.42, 5.81, 15.06], [-2.82, 5.79, 16.76], [-1.4, 7.28, 17.49], [-0.0, -0.0, 6.74], [-7.09, -1.45, 7.47], [-0.0, 1.45, 9.17], [-7.09, 5.81, 10.03], [0.0, 0.0, 11.7], [-7.08, -1.45, 12.54], [-0.0, 1.45, 14.23], [-7.09, 5.82, 15.06], [-8.49, -2.89, 16.76], [-7.07, -1.47, 17.64], [-0.0, 2.9, 6.74], [-7.09, 1.45, 7.47], [-0.0, 4.36, 9.17], [-7.09, -0.0, 10.03], [0.0, 2.9, 11.7], [-7.08, 1.45, 12.54], [-8.5, 1.45, 14.22], [-7.08, -0.01, 15.06], [-8.49, -0.0, 16.77], [-7.07, 1.44, 17.39], [-0.0, 5.81, 6.74], [-7.09, 4.36, 7.47], [-0.0, 7.26, 9.17], [-7.09, 2.9, 10.03], [0.0, 5.81, 11.7], [-7.08, 4.36, 12.54], [-0.0, 7.26, 14.22], [-7.09, 2.9, 15.04], [-8.49, 2.9, 16.76], [-7.1, 4.35, 17.4], [-4.56, -0.86, 33.58], [-0.36, 0.52, 33.57], [-7.17, -0.1, 32.56], [-2.0, 2.68, 32.55], [-2.46, -0.17, 31.6], [-0.33, 7.09, 31.58], [-8.3, -1.6, 30.76], [-0.87, 4.17, 30.76], [-2.46, 2.02, 29.76], [-2.46, 6.36, 29.76], [-0.86, -0.16, 28.82], [-4.07, -0.17, 28.82], [-0.34, 2.74, 27.9], [-6.71, -1.62, 27.87], [-1.94, 7.09, 26.95], [-2.98, 1.29, 26.95], [-4.59, -0.9, 25.99], [-0.34, 0.56, 25.99], [-7.23, -0.16, 25.03], [-1.94, 2.73, 25.02], [-2.47, -0.17, 24.1], [-0.37, 7.07, 24.07], [-8.35, -1.64, 23.19], [-0.75, 4.22, 23.18], [-2.33, 2.19, 22.03], [-2.54, 6.19, 22.05], [-0.96, -0.27, 21.33], [-4.02, -0.04, 21.39], [-0.03, 1.57, 19.4], [-5.55, -1.34, 19.33], [-2.43, 7.19, 19.28], [-2.99, 1.47, 19.32], [-0.31, 4.95, 33.58], [-4.61, 3.43, 33.57], [-2.92, 5.7, 32.56], [-6.25, 5.58, 32.55], [-6.71, 2.74, 31.6], [-4.58, 1.28, 31.58], [-4.05, 4.21, 30.76], [-5.12, -1.64, 30.76], [-6.71, 4.92, 29.76], [-6.71, 0.55, 29.76], [-5.1, 2.74, 28.82], [-8.31, 2.73, 28.82], [-4.59, 5.64, 27.9], [-2.46, 4.19, 27.87], [-6.19, 1.28, 26.95], [-7.23, 4.19, 26.95], [-0.34, 4.91, 25.99], [-4.58, 3.46, 25.99], [-2.98, 5.65, 25.03], [-6.19, 5.64, 25.02], [-6.72, 2.73, 24.11], [-4.59, 1.29, 24.1], [-4.09, 4.16, 23.22], [-5.12, -1.57, 23.18], [-6.68, 4.95, 22.2], [-6.93, 0.17, 21.6], [-5.18, 2.63, 21.43], [-8.24, 2.78, 21.19], [-4.47, 4.62, 19.44], [-1.73, 4.3, 19.51], [-6.09, 1.5, 19.2], [-7.3, 4.77, 19.39]], "relaxed_positions_A": [[-5.67, -0.0, 6.74], [-4.25, 1.45, 7.47], [-5.67, 1.45, 9.17], [-4.25, -0.0, 10.03], [-5.67, 0.0, 11.7], [-4.25, 1.45, 12.54], [-5.67, 1.45, 14.21], [-4.25, -0.0, 15.07], [-5.67, -0.02, 16.73], [-4.34, 1.47, 17.62], [-5.67, 2.9, 6.74], [-4.25, 4.36, 7.47], [-5.67, 4.36, 9.17], [-4.25, 2.9, 10.03], [-5.67, 2.9, 11.7], [-4.25, 4.36, 12.54], [-5.67, 4.37, 14.21], [-4.24, 2.9, 15.05], [-5.67, 2.92, 16.69], [-4.27, 4.35, 17.39], [-5.67, 5.81, 6.74], [-4.25, -1.45, 7.47], [-5.67, -1.45, 9.17], [-4.25, 5.81, 10.03], [-5.67, 5.81, 11.7], [-4.25, -1.45, 12.54], [-5.67, -1.45, 14.22], [-4.25, 5.82, 15.05], [-5.66, 5.8, 16.74], [-4.18, 7.24, 17.67], [-2.84, -0.0, 6.74], [-1.42, 1.45, 7.47], [-2.83, 1.45, 9.17], [-1.42, -0.0, 10.03], [-2.83, 0.0, 11.7], [-1.42, 1.45, 12.54], [-2.83, 1.45, 14.23], [-1.42, 0.01, 15.06], [-2.83, -0.0, 16.75], [-1.42, 1.46, 17.64], [-2.84, 2.9, 6.74], [-1.42, 4.36, 7.47], [-2.83, 4.36, 9.17], [-1.42, 2.9, 10.03], [-2.83, 2.9, 11.7], [-1.42, 4.36, 12.54], [-2.83, 4.35, 14.22], [-1.42, 2.9, 15.07], [-2.83, 2.92, 16.76], [-1.4, 4.37, 17.46], [-2.84, 5.81, 6.74], [-1.42, 7.26, 7.47], [-2.83, 7.26, 9.17], [-1.42, 5.81, 10.03], [-2.83, 5.81, 11.7], [-1.42, 7.26, 12.54], [-2.83, 7.26, 14.22], [-1.41, 5.81, 15.05], [-2.83, 5.78, 16.72], [-1.42, 7.27, 17.41], [-0.0, -0.0, 6.74], [-7.09, -1.45, 7.47], [-0.0, 1.45, 9.17], [-7.09, 5.81, 10.03], [0.0, 0.0, 11.7], [-7.08, -1.45, 12.54], [-0.0, 1.45, 14.23], [-7.09, 5.82, 15.06], [-8.5, -2.9, 16.75], [-7.07, -1.48, 17.68], [-0.0, 2.9, 6.74], [-7.09, 1.45, 7.47], [-0.0, 4.36, 9.17], [-7.09, -0.0, 10.03], [0.0, 2.9, 11.7], [-7.08, 1.45, 12.54], [-8.5, 1.45, 14.22], [-7.08, -0.01, 15.06], [-8.5, -0.0, 16.76], [-7.06, 1.43, 17.37], [-0.0, 5.81, 6.74], [-7.09, 4.36, 7.47], [-0.0, 7.26, 9.17], [-7.09, 2.9, 10.03], [0.0, 5.81, 11.7], [-7.08, 4.36, 12.54], [-0.0, 7.26, 14.22], [-7.09, 2.9, 15.03], [-8.5, 2.9, 16.71], [-7.11, 4.34, 17.34], [-4.51, -0.85, 33.56], [-0.31, 0.54, 33.56], [-7.12, -0.09, 32.54], [-1.94, 2.69, 32.54], [-2.41, -0.16, 31.59], [-0.28, 7.11, 31.56], [-8.24, -1.58, 30.75], [-0.82, 4.18, 30.75], [-2.41, 2.03, 29.74], [-2.41, 6.37, 29.75], [-0.8, -0.15, 28.81], [-4.01, -0.16, 28.81], [-0.28, 2.75, 27.88], [-6.66, -1.61, 27.86], [-1.89, 7.1, 26.94], [-2.93, 1.3, 26.94], [-4.53, -0.88, 25.97], [-0.28, 0.57, 25.97], [-7.17, -0.15, 25.01], [-1.89, 2.74, 25.01], [-2.42, -0.15, 24.09], [-0.3, 7.09, 24.02], [-8.28, -1.62, 23.18], [-0.72, 4.23, 23.14], [-2.24, 2.18, 21.97], [-2.51, 6.25, 22.03], [-0.89, -0.26, 21.3], [-3.96, 0.0, 21.39], [-0.07, 1.57, 19.39], [-5.49, -1.37, 19.32], [-2.35, 7.19, 19.24], [-3.02, 1.46, 19.28], [-0.26, 4.96, 33.56], [-4.56, 3.44, 33.56], [-2.87, 5.72, 32.54], [-6.19, 5.59, 32.54], [-6.66, 2.75, 31.59], [-4.53, 1.3, 31.56], [-4.0, 4.23, 30.75], [-5.07, -1.63, 30.75], [-6.66, 4.93, 29.74], [-6.66, 0.56, 29.75], [-5.05, 2.76, 28.81], [-8.26, 2.74, 28.81], [-4.53, 5.65, 27.88], [-2.41, 4.2, 27.86], [-6.14, 1.29, 26.94], [-7.17, 4.21, 26.94], [-0.28, 4.93, 25.97], [-4.53, 3.48, 25.97], [-2.92, 5.66, 25.01], [-6.14, 5.65, 25.01], [-6.66, 2.74, 24.09], [-4.54, 1.3, 24.07], [-4.01, 4.17, 23.17], [-5.06, -1.55, 23.17], [-6.59, 5.0, 22.13], [-6.9, 0.19, 21.56], [-5.17, 2.58, 21.43], [-8.18, 2.84, 21.17], [-4.34, 4.59, 19.38], [-1.68, 4.31, 19.49], [-6.12, 1.59, 19.19], [-7.13, 4.76, 19.31]], "largest_force_eV_per_A": 0.055}, "notes_on_the_results": {"warnings": ["The joined cell has rearranged, moving an atom of Nb in Nb₃Te by 1.5 Å, and another search could end elsewhere."]}, "run_times": ["structure search with the learned potential PET-MAD and D3 (154 atoms): 471 s on 16 vCPUs (AMD EPYC).", "r²SCAN+rVV10 relaxation of a slab in our DFT code, 3 runs (64 to 154 atoms): 50 to 350 s each on 16 vCPUs (AMD EPYC, Intel Xeon).", "r²SCAN+rVV10 single point of a slab in our DFT code, 3 runs (64 to 154 atoms): 62 to 299 s each on 16 vCPUs (AMD EPYC, Intel Xeon)."]}